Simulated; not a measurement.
{"formula": "K2Np3O8(TeO3)2", "space_group": "P-1", "property": "band gap", "method": {"name": "HSE06, without phonons or spin–orbit coupling", "program": "dft", "known_error": "We have no test on such magnets, and in our tests on four magnetic dioxides of actinides HSE06 missed the measured gap by 0.3 eV on average."}, "notes": ["Whether the gap is direct is judged in the zone of the magnetic cell, which is twice as large as the crystal's primitive cell and folds its bands.", "Spin–orbit coupling, which is left out, splits a partly filled f shell, and may change this gap markedly.", "The remaining notes are on the crystal's structure and ground state.", "A partly filled 5f shell has several states in r²SCAN, and a calculation can end in one that is up to 0.1 eV per atom above the lowest, with another gap and another ranking of the magnetic orders.", "The ground state's moments on neptunium are the spins alone, without the orbital moments that spin–orbit coupling brings. The real moments on neptunium, and their order, may be quite different, or they may vanish.", "r²SCAN puts the filled 5f levels of neptunium too high and the empty ones too low, so the real gap may be much wider than r²SCAN's, as it was by 1.5 to 2 eV in our tests of three dioxides.", "r²SCAN can choose the wrong magnetic order, or give one to a crystal that really has none."], "caution": "The crystal's structure or ground state is in some doubt; see the notes after the results.", "structure": {"cell": {"a": 6.944, "b": 6.858, "c": 7.999, "alpha": 103.85, "beta": 101.18, "gamma": 99.39}, "sites": [["K", "2i", 0.2925, 0.6044, 0.1638], ["Np", "1a", 0, 0, 0], ["Np", "2i", 0.403, 0.8309, 0.7645], ["Te", "2i", 0.1554, 0.3155, 0.4845], ["O", "2i", 0.037, 0.2295, 0.9266], ["O", "2i", 0.0345, 0.7997, 0.7352], ["O", "2i", 0.19, 0.5948, 0.4866], ["O", "2i", 0.3188, 0.9935, 0.029], ["O", "2i", 0.3652, 0.2695, 0.3742], ["O", "2i", 0.4001, 0.0493, 0.6798], ["O", "2i", 0.3951, 0.6046, 0.8432]], "relaxed_in": "r²SCAN", "starting_structure": "a guess, made by putting other elements into another crystal's structure, and relaxing or resizing it with learned potentials"}, "values": {"band_gap_eV": 3.34, "gap_type": "indirect, but nearly direct", "least_direct_gap_eV": 3.36, "band_gap_with_spin_orbit_eV": null, "sizes_of_the_largest_moments_within_atomic_spheres_μB": {"Np": 0.84}}, "ground_state": {"method": "r²SCAN", "program": "dft", "energy_above_hull_meV_per_atom": 0, "band_gap_eV": 1.14, "band_gap_with_spin_orbit_eV": 0.85, "magnetic_order": "antiferromagnetic"}, "notes_on_the_results": {"notes": ["HSE06 with spin–orbit coupling isn't set up here for magnets. The change that the coupling makes in r²SCAN would leave a gap of 3.05 eV, but what it does to this partly filled shell there needn't hold in HSE06.", "The remaining notes are on the crystal's structure and ground state.", "The ground state's band edges weren't searched for again with spin–orbit coupling, so its gap with that may be too wide."]}, "run_times": {"this_property": ["HSE06 single point with band energies, 2 runs (42 atoms, 12 k-points, bands at 7 k-points, spin-polarised): 17 to 24 min each on 32 vCPUs (Intel Xeon).", "PBEsol+U single point, 2 runs (42 atoms, 8 k-points, spin-polarised): 32 s to 1.9 min each on 16 vCPUs (Intel Xeon).", "PBEsol+U search for the lowest filling of the orbitals (42 atoms, 8 k-points, spin-polarised, light settings): 4.6 min on 16 vCPUs (Intel Xeon).", "Together these used 24 vCPU-hours."]}}